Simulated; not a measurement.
{"series": "Rh in the voids of amorphous alloys that are about half Co", "what_changes": "the other metal", "about": "These values are gathered from the members' own records, and the series may have further members that aren't given here. A pair of members is compared in the methods that have both. The methods disagree on it if two put it in opposite orders, each by more than any stated margin, and it's otherwise too close to tell if one is within that margin. Signs are counted likewise. A percentage is null where the mean size is within the margin. Agreement between methods doesn't show that they're right.", "quantities": [{"quantity": "the mean solution energy of an extra atom that was put into a void, against its element, in eV", "methods_and_checks": ["Plane-wave PAW DFT, on paths that a learned potential proposed, in cells of 100 to 120 atoms that learned potentials quenched. The other methods are single points on them, and PBEsol's and RPBE's are scaled to their own volumes. This missed its check. In 16 scored cases in glasses of metals alone, the main method's mean barrier was on average 48% from the measured activation energy of diffusion (Hahn et al., 1987; Dörner and Mehrer, 1991; Sharma et al., 1994; Faupel et al., 2003; Rigoni et al., 2024), and too low in all, where our mark was 20%. So these single hops' barriers and rates shouldn't be taken for those of long-range diffusion. Changes between guests in one glass were off by a mean of 0.18 eV, or 65% of their measured size, and 8 of the 8 over 0.3 eV had the right sign. Ag's mean barrier in CuZr was 32% over a doubtful measurement that we had set aside beforehand. No solution energy was checked. Sites differ, so in nitrides and carbides a case's mean solution energy has a standard error of about 0.24 eV (34% of its typical size), and its mean barrier one of 0.23 eV (18%). In other hosts those are 0.16 eV (26%) and 0.18 eV (16%)."], "members": [{"member": "amorphous Co₅₀Ti₅₀"}, {"member": "amorphous Co₅₀Zr₅₀"}, {"member": "amorphous Co₅₀Ta₅₀"}, {"member": "amorphous Co₅₅W₄₅"}]}, {"quantity": "the mean barrier of the lowest single hop that was found from where it came to rest, in eV", "methods_and_checks": ["Plane-wave PAW DFT, on paths that a learned potential proposed, in cells of 100 to 120 atoms that learned potentials quenched. The other methods are single points on them, and PBEsol's and RPBE's are scaled to their own volumes. This missed its check. In 16 scored cases in glasses of metals alone, the main method's mean barrier was on average 48% from the measured activation energy of diffusion (Hahn et al., 1987; Dörner and Mehrer, 1991; Sharma et al., 1994; Faupel et al., 2003; Rigoni et al., 2024), and too low in all, where our mark was 20%. So these single hops' barriers and rates shouldn't be taken for those of long-range diffusion. Changes between guests in one glass were off by a mean of 0.18 eV, or 65% of their measured size, and 8 of the 8 over 0.3 eV had the right sign. Ag's mean barrier in CuZr was 32% over a doubtful measurement that we had set aside beforehand. No solution energy was checked. Sites differ, so in nitrides and carbides a case's mean solution energy has a standard error of about 0.24 eV (34% of its typical size), and its mean barrier one of 0.23 eV (18%). In other hosts those are 0.16 eV (26%) and 0.18 eV (16%)."]}, {"quantity": "the mean energy at that hop's top, against the guest's element, in eV", "methods_and_checks": ["Plane-wave PAW DFT, on paths that a learned potential proposed, in cells of 100 to 120 atoms that learned potentials quenched. The other methods are single points on them, and PBEsol's and RPBE's are scaled to their own volumes. This missed its check. In 16 scored cases in glasses of metals alone, the main method's mean barrier was on average 48% from the measured activation energy of diffusion (Hahn et al., 1987; Dörner and Mehrer, 1991; Sharma et al., 1994; Faupel et al., 2003; Rigoni et al., 2024), and too low in all, where our mark was 20%. So these single hops' barriers and rates shouldn't be taken for those of long-range diffusion. Changes between guests in one glass were off by a mean of 0.18 eV, or 65% of their measured size, and 8 of the 8 over 0.3 eV had the right sign. Ag's mean barrier in CuZr was 32% over a doubtful measurement that we had set aside beforehand. No solution energy was checked. Sites differ, so in nitrides and carbides a case's mean solution energy has a standard error of about 0.24 eV (34% of its typical size), and its mean barrier one of 0.23 eV (18%). In other hosts those are 0.16 eV (26%) and 0.18 eV (16%)."]}]}